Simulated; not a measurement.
{"formula": "LaMgAg2", "space_group": "R-3m", "property": "relaxed structure and formation energy", "method": {"name": "r²SCAN", "program": "dft", "known_error": "On alloys and other crystals with few anions or none in our tests, it missed measured formation enthalpies by 0.05 eV per atom and volumes by 1.5% on average. Its competing phases and elements may have used any of our builds. Put on one zero, their energies agreed within 0.13 meV per atom in nine of ten, but about one magnetic run in fifty ended in another state."}, "notes": ["A learned potential took the relaxation's first steps, and DFT finished it. No distortion of lower symmetry was looked for, except any that an order of spins or orbitals brings, so the crystal may be unstable against one.", "The hull is built from a list of measured and predicted phases of these elements, in the same method. Most of those were relaxed by a learned potential and then loosely by DFT, which in a few left the potential's cell as it was.", "In our tests the cohesive energies of 22 transition metals missed by 0.4 eV per atom on average, and a compound carries its elements' errors in proportion.", "The states at the Fermi level are averaged over about 0.1 eV.", "The formation energy is relative to double hcp La, hcp Mg and fcc Ag."], "values": {"formation_energy_eV_per_atom": -0.269, "energy_above_hull_meV_per_atom": 9, "cohesive_energy_eV_per_atom": 3.11, "band_gap_eV": 0.0, "states_at_fermi_level_per_eV_per_atom": 0.81, "unenhanced_sommerfeld_coefficient_mJ_per_K2_per_mol_of_atoms": 1.91, "density_g_per_cm3": 6.54, "volume_Å3_per_atom": 24.06, "magnetic_order": "none", "dimensions_of_bonding": 3, "is_polar": false, "nearest_neighbours_Å": {"Mg–Ag": 2.89, "La–Ag": 3.09}, "neighbours": {"La": "8 Ag (2 at 3.09 and 6 at 3.24 Å) and 6 Mg at 3.66 Å", "Mg": "6 Ag at 2.89 Å and 6 La at 3.66 Å", "Ag": "3 Mg at 2.89 Å, 4 La (1 at 3.09 and 3 at 3.24 Å) and 3 Ag at 3.15 Å"}, "lowest_mixture_of_other_formulas": [{"formula": "La4Mg3Ag10", "space_group": "Cmce", "share_of_atoms": 0.472, "formation_energy_eV_per_atom": -0.288, "structure_is_from": "the Materials Project"}, {"formula": "LaMgAg", "space_group": "P-62m", "share_of_atoms": 0.333, "formation_energy_eV_per_atom": -0.268, "structure_is_from": "the Materials Project"}, {"formula": "LaMg2Ag4", "space_group": "I4/mmm", "share_of_atoms": 0.194, "formation_energy_eV_per_atom": -0.273, "structure_is_from": "OQMD"}], "energy_above_that_mixture_meV_per_atom": 9}, "structure": {"cell": {"a": 4.845, "c": 14.206}, "sites": [["La", "3a", 0, 0, 0], ["Mg", "3b", 0, 0, 0.5], ["Ag", "6c", 0, 0, 0.2177]], "relaxed_in": "r²SCAN", "before_relaxation": {"source": "a calculated one from the Alexandria database", "space_group": "R-3m", "cell": {"a": 4.884, "c": 14.105}, "sites": [["La", "3a", 0, 0, 0], ["Mg", "3b", 0, 0, 0.5], ["Ag", "6c", 0, 0, 0.2209]]}}, "notes_on_the_results": {"notes": ["Another structure of this formula, one built by analogy with a form of LaMgCu₂, in space group P6_3/mmc, lies 9 meV per atom below the crystal. That structure has a formation energy of −0.278 eV per atom and 24.1 Å³ per atom, and is listed with 8 atoms in its primitive cell. On its own mesh of k-points, that structure's gap is zero in r²SCAN.", "No lower state came from starting with parallel or opposed spins."]}, "run_times": {"relaxation_and_ground_state": ["The learned potential PET-MAD, first guess at the structure, which DFT may not use (4 atoms): 13 s on 4 vCPUs (AMD EPYC).", "r²SCAN single point, 7 runs: from 6 s (4 atoms, 432 k-points, light settings) to 14 s (8 atoms, 256 k-points, spin-polarised, light settings) on 4 vCPUs (AMD EPYC), summing to 65 s.", "r²SCAN single point, 2 runs (8 atoms, spin-polarised, light settings): 11 s (216 k-points) and 12 s (256 k-points) on 16 vCPUs (AMD EPYC).", "r²SCAN relaxation (4 atoms, 432 k-points, 6 steps): 13 s on 4 vCPUs (AMD EPYC).", "r²SCAN relaxation (4 atoms, 2,646 k-points, 6 steps): 15 s on 16 vCPUs (AMD EPYC).", "r²SCAN single point with band energies (4 atoms, 448 k-points, bands at 278 k-points): 15 s on 4 vCPUs (AMD EPYC).", "Together these used 17 vCPU-minutes."]}}